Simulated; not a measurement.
{"formula": "NH4B3O5", "space_group": "C2/c", "property": "refractive index and optical absorption", "method": {"name": "r²SCAN by independent particles, moved to HSE06's gap, without excitons, local fields, phonons or spin–orbit coupling", "program": "dft", "known_error": "In our tests on 54 crystals with direct gaps over 1.2 eV, it missed the refractive index measured below the gap by 3% on average, while Abbe numbers were about a quarter too high, and absorption near the edge was often only half the measured."}, "notes": ["The onsets share the error of HSE06's gap. In our tests on 19 crystals other than halides to which it gave over 6 eV, HSE06 missed the measured gap, mostly an edge of absorption, by 0.65 eV on average, and was usually too narrow.", "The remaining notes are on the crystal's structure and ground state.", "The gap in r²SCAN is typically 20 to 30% too narrow, by our tests."], "values": {"refractive_index_at_long_wavelengths": 1.59, "electronic_permittivity": 2.53, "refractive_index_at_589_nm": 1.6, "refractive_index_at_589_nm_by_polarisation": {"at 48° from c": 1.56, "along b": 1.62, "at 35° from a": 1.63}, "birefringence_at_long_wavelengths": 0.07, "birefringence_at_589_nm": 0.071, "abbe_number": 95, "onset_of_direct_absorption_at_1_per_μm_eV": 8.47, "onset_above_band_gap_eV": 0.78, "onset_of_direct_absorption_at_10_per_μm_eV": 9.23, "direct_absorption_at_589_nm_per_μm": 0, "efficiency_of_an_ideal_solar_cell_0.5_μm_thick_by_direct_absorption_percent": 0.0}, "structure": {"cell": {"a": 9.799, "b": 8.806, "c": 9.233, "beta": 103.15}, "sites": [["N", "8f", 0.0842, 0.153, 0.4495], ["H", "8f", 0.0057, 0.1847, 0.5017], ["H", "8f", 0.0607, 0.0632, 0.3785], ["H", "8f", 0.1082, 0.246, 0.3913], ["H", "8f", 0.1744, 0.123, 0.5261], ["B", "8f", 0.0727, 0.4603, 0.9326], ["B", "8f", 0.1777, 0.2463, 0.8192], ["B", "8f", 0.2028, 0.4976, 0.2317], ["O", "8f", 0.0818, 0.492, 0.0956], ["O", "8f", 0.0897, 0.3005, 0.9052], ["O", "8f", 0.1548, 0.4443, 0.3614], ["O", "8f", 0.1847, 0.0926, 0.8024], ["O", "8f", 0.25, 0.1552, 0.2483]], "relaxed_in": "r²SCAN", "starting_structure": "a calculated one from the Materials Project"}, "ground_state": {"method": "r²SCAN", "program": "dft", "energy_above_hull_meV_per_atom": 0, "magnetic_order": "none"}, "notes_on_the_results": {"notes": ["Every transition is moved up by 1.23 eV, which makes the least direct gap 7.68 eV, as in HSE06. That is also its band gap.", "The transition across r²SCAN's least direct gap, at Γ, is forbidden or nearly so: its Kane energy 2|p|²/m is under 0.01 eV. The first transition at that point whose mean Kane energy is 1 eV or more lies 1.00 eV higher.", "Direct absorption that is under 1 per μm, but can still matter in a thick piece, begins at the least direct gap of 7.68 eV.", "Some polarisation reaches 1 per μm at 8.26 eV, and at 8.70 eV all of them do, a spread of 0.43 eV. The first polarisation lies perpendicular to the bc plane and the last perpendicular to the ab plane, 76° apart.", "Up to 15 eV, the mean ε₂, smoothed, has a peak of 2.2 at 10.3 eV."]}, "run_times": {"this_property": ["HSE06 single point with band energies (52 atoms, 16 k-points, bands at 3 k-points): 28 s on 16 vCPUs (AMD EPYC).", "r²SCAN single point with independent-particle optics, 2 runs (52 atoms, 48 k-points): 14 s (1 k-point for the optics, 82 empty bands) and 2.8 min (113 empty bands) on 16 vCPUs (AMD EPYC).", "Together these used 56 vCPU-minutes."]}}